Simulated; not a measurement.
{"title": "Dissociative adsorption, on bare Si(100), with buckled dimers (p(2×2)): MgCp₂ dissociates at its bond to Cp", "sort": "dissociative adsorption", "process": "Steps of this sort occur in chemical vapour and atomic layer deposition. These molecules and this surface are one of many combinations that were calculated for comparison, and need not be a working process.", "equation": "MgCp₂ → Mg(C₅H₅)* + C₅H₅*", "notation": "A star marks what is bound to the surface. Cp is cyclopentadienyl.", "surface": "bare Si(100), with buckled dimers (p(2×2))", "molecules": ["MgCp₂, bis(cyclopentadienyl)magnesium"], "series": [{"series": "on several surfaces: MgCp₂ dissociates at its bond to Cp", "what_changes": "the surface", "here": "bare Si(100), with buckled dimers (p(2×2))"}, {"series": "on bare Si(100), with buckled dimers (p(2×2)): M(C₅H₅)₂ dissociates at its bond to Cp", "what_changes": "the central atom M", "here": "Mg"}], "method": {"slab": "The slab was cut from the bulk crystal, with 7 atomic layers and an H-capped back. The lowest 2 layers and their H are held. The cell has r²SCAN+rVV10's own lattice constants. The p(2×2) buckling stands in for the real face's closely related c(4×2). For this record DFT relaxed all but the 32 held atoms of the slab's 72 (Si₅₆H₁₆), in a periodic cell of 10.87 by 10.87 Å at 90° (1.18 nm²) that is 27.5 Å high.", "dft": "Plane-wave PAW DFT in our DFT code, with a cutoff of 510 eV (around which the plane waves fade out), a 2×2 mesh of k-points shifted from Γ by 0.5 and 0.5 of a step, Gaussian smearing of 0.01 eV and a dipole correction. Each gas is one molecule in a box, at the same cutoff. Structures were converged on r²SCAN+rVV10's own forces, to 0.03 eV/Å unless a doubt says otherwise, by our optimiser, in which a learned potential only chooses the next point. Each energy is then a single point with a search for lower electronic states, magnetic ones included. The values in HSE06-D3(BJ), rev-vdW-DF2 and RPBE are such single points on r²SCAN+rVV10's structures, and not those methods' own minima or saddles. RPBE has no dispersion term, so can put a state that dispersion binds, as it does a large adsorbed molecule, far too high.", "search": "Paths were searched with the potential PET-MAD (PET-MAD-S 1.6, learned from r²SCAN without spin), with D3(BJ) added. From 8 choices of reacting atoms it relaxed 270 poses with the bonds half made, tried to climb from 33 of them to saddles, and drove the bonds from 52 other starts, and found 28 paths, repeats included. The choices were of these sorts: with the molecule's Mg brought to a Si atom bonded to three Si, and its C to a Si atom bonded to three Si, across the bond between those; with the molecule's Mg brought to a Si atom bonded to three Si, and its C to a Si atom bonded to three Si. A second learned potential made 174 further searches for saddles and relaxed 200 poses of the adsorbed gas. The path that is given began as the second potential's proposal. 5 of the lowest paths were then tried in DFT. The record gives one that runs downhill from the gas if there is one, and otherwise the lowest, preferring those without side reactions. Each saddle has a negative curvature in DFT, and was followed down on both sides. A lower path, or another reaction altogether, may exist. Any barrier between the gas and the path's start wasn't searched for in DFT.", "zero_point_terms": "They are harmonic, from the vibrations of 18 atoms at and around the reacting bonds, with all the others held. Each is for r²SCAN+rVV10's own states, and needn't suit a method whose value is between others. None is given for a value whose free molecule isn't wholly among those atoms. ", "warnings": "The optimiser's points go through the program's interface for dynamics, which can warn of a trajectory's energy whenever the search jumps to an unrelated structure. A real change of electronic state at a given structure shows against its single point, and is then listed as a doubt."}, "known_errors": ["This sort of step missed our check against measurements. Against 2 measured activation energies of water's and methanol's sticking on Si(001), with zero-point terms added, r²SCAN+rVV10 was off by 0.45 eV on average (123% of their mean size), and too low in each. On the same structures the error was 0.27 eV (74%) in HSE06-D3(BJ), 0.33 eV (92%) in rev-vdW-DF2, 0.15 eV (40%) in RPBE. An apparent activation energy of sticking is only a rough measure of the saddle's energy from the gas. No precursor was checked.", "In 97 random steps of this kind, searched with one potential, a second search with twice the tries found a path more than 0.1 eV lower, or one with no barrier, in 16, where barriers averaged 0.9 eV. Three slower ones hadn't ended, and neither search can find a mechanism that wasn't among its routes.", "On our structures, mostly of non-metals, VASP's single points repeated 133 of r²SCAN+rVV10's barriers to 0.008 eV on average (1% of their mean size), and 159 reaction energies to 0.012 eV (1%). A finer k-mesh moved such values by under 0.01 eV on average (under 1%), and by 0.17 eV at most.", "Energies are electronic ones, extrapolated to no smearing, with no zero-point, thermal or entropy terms and no spin–orbit coupling. They hold for this slab and coverage, and the slab's size wasn't varied for this case."], "doubts": ["Some of these results are doubtful; see the notes after them."], "reacting_bonds": {"site_and_mechanism": "with the molecule's Mg brought to a Si atom bonded to three Si, and its C to a Si atom bonded to three Si", "bonds_to_form": ["Mg73–Si50", "C74–Si49"], "bonds_to_break": ["Mg73–C74", "Mg73–C75", "Mg73–C76", "Mg73–C77", "Mg73–C78"]}, "outcome": "Three saddles were found on the path.", "values": [{"quantity": "barrier", "definition": "The energy of saddle 2 less that of intermediate 1. It's the path's largest rise from a minimum to a later saddle.", "eV": {"r²SCAN+rVV10": 0.69, "HSE06-D3(BJ)": 0.59, "rev-vdW-DF2": 0.66, "RPBE": 0.72}, "agreement": "The slab's 3 methods with dispersion span 0.10 eV, or 14% of r²SCAN+rVV10's value.", "zero_point_term_to_add_eV": {"r²SCAN+rVV10": -0.02}}, {"quantity": "saddle's energy from the gas", "definition": "The energy of saddle 2 less that of the reactants apart. It's negative where the saddle lies below the gas's level. In HSE06-D3(BJ), another of the path's saddles or minima gives a larger value, which is the one given.", "eV": {"r²SCAN+rVV10": -1.05, "HSE06-D3(BJ)": -1.27, "rev-vdW-DF2": -0.99, "RPBE": 0.33}, "agreement": "The slab's 3 methods with dispersion agree on the sign, and span 0.28 eV, or 27% of r²SCAN+rVV10's value. RPBE, without dispersion, has the opposite sign to r²SCAN+rVV10."}, {"quantity": "reverse barrier", "definition": "The energy of saddle 1 less that of intermediate 1. It's the largest such rise on the way back from the path's end.", "eV": {"r²SCAN+rVV10": 0.66, "HSE06-D3(BJ)": 0.68, "rev-vdW-DF2": 0.66, "RPBE": 0.59}, "agreement": "The slab's 3 methods with dispersion span 0.02 eV, or 3% of r²SCAN+rVV10's value.", "zero_point_term_to_add_eV": {"r²SCAN+rVV10": 0.0}}, {"quantity": "adsorption energy", "definition": "The energy of the path's start less that of the reactants apart. It's negative where the gas binds. In that state Si49–C74 formed already, though none of the step's bonds has parted. Only places near the reacting sites were searched.", "eV": {"r²SCAN+rVV10": -1.11, "HSE06-D3(BJ)": -1.27, "rev-vdW-DF2": -1.01, "RPBE": 0.08}, "agreement": "The slab's 3 methods with dispersion agree on the sign, and span 0.26 eV, or 23% of r²SCAN+rVV10's value. RPBE, without dispersion, has the opposite sign to r²SCAN+rVV10."}, {"quantity": "reaction energy", "definition": "The energy of the path's end less that of the reactants apart. It's negative where the step releases energy. The product is the minimum in which this path ends, and may not be the lowest.", "eV": {"r²SCAN+rVV10": -1.5, "HSE06-D3(BJ)": -1.78, "rev-vdW-DF2": -1.47, "RPBE": -0.27}, "agreement": "The slab's 3 methods with dispersion agree on the sign, and span 0.31 eV, or 21% of r²SCAN+rVV10's value. RPBE, without dispersion, has the same sign as r²SCAN+rVV10."}, {"quantity": "reaction energy to the lowest product found", "definition": "The same equation's energy, to the lowest product of a separate search over sites and conformers, which a learned potential proposed and DFT relaxed. No path to that product was calculated. This case's series take this value. Its route or site, before it relaxed: with the molecule's Mg brought to a Si atom bonded to three Si, and its C to a Si atom bonded to three Si, across the bond between those. In it Si49 is bonded to Si48, Si41, Si52 and Mg73; Si52 is bonded to C74, Si44, Si43 and Si49; Mg73 is bonded to C86, C85, C87, C84, C88, Si49 and Si50; C74 is bonded to H79, C75, C78 and Si52; C75 is bonded to H80, C76 and C74; C76 is bonded to H81, C75, C77 and Si53; C77 is bonded to H82, C78 and C76; C78 is bonded to H83, C77 and C74.", "eV": {"r²SCAN+rVV10": -2.14, "HSE06-D3(BJ)": -2.3, "rev-vdW-DF2": -2.01, "RPBE": -0.69}, "agreement": "The slab's 3 methods with dispersion agree on the sign, and span 0.29 eV, or 14% of r²SCAN+rVV10's value. RPBE, without dispersion, has the same sign as r²SCAN+rVV10."}], "notes": ["No rate is given, since the barrier or the vibrations that were calculated don't support one.", "HSE06-D3(BJ)'s values are less sure, since the program warned of the surface before the step, the path's start, saddle 1, intermediate 1, saddle 2, saddle 3 and the path's end (dispersion reference change)."], "states": {"about": "All of these are r²SCAN+rVV10's, unless a key names another method. An atom's number is its place in the cell, and a bonded neighbour is any atom within about 1.3 times the sum of the covalent radii, which at a saddle can be a mere contact. Energies count from the surface before the step, with any arriving gas far away. An imaginary wavenumber is from DFT's curvature along a direction that the optimiser's model gave, so its size is a lower limit. Bader's charges are left out where their basins were doubtful, and on a slab with covalent bonds between like atoms, where their signs can mislead. Löwdin's are on another scale, and are too positive by the electrons that their orbitals miss, as their mean shows. A slab's gap and edges are those of the whole thin slab at its k-points, surface states and underside included, so they aren't the material's own. Those points omit Γ, so they can overstate even the slab's gap, and serve only to compare states. Where a molecule has no bound empty level, its LUMO is a state of its box. The dipole is the whole cell's, and is positive where its positive end is on top.", "in_order": [{"state": "the surface before the step", "is": "a minimum", "bonded_neighbours_Å": {"Si49": "Si41 2.33, Si48 2.33, Si52 2.34", "Si50": "Si53 2.34, Si42 2.38, Si41 2.38"}, "loewdin_charges_e": {"Si49": 0.24, "Si50": -0.12, "mean of all atoms": 0.04}, "gap_eV": {"r²SCAN+rVV10": 0.45, "HSE06-D3(BJ)": 0.81}, "band_edges_from_the_vacuum_eV": {"r²SCAN+rVV10": {"highest_filled": -5.35, "lowest_empty": -4.9}, "HSE06-D3(BJ)": {"highest_filled": -5.51, "lowest_empty": -4.7}}, "dipole_e_Å": -0.23}, {"state": "the arriving gas", "is": "a molecule of MgC₁₀H₁₀", "lengths_Å": {"Mg73–C74": 2.32, "Mg73–C75": 2.32, "Mg73–C76": 2.32, "Mg73–C77": 2.32, "Mg73–C78": 2.32}, "bonded_neighbours_Å": {"Mg73": "10 C at 2.32 to 2.32", "C74": "H79 1.08, C78 1.42, C75 1.42, Mg73 2.32", "C75": "H80 1.08, C74 1.42, C76 1.42, Mg73 2.32", "C76": "H81 1.08, C77 1.42, C75 1.42, Mg73 2.32", "C77": "H82 1.08, C76 1.42, C78 1.42, Mg73 2.32", "C78": "H83 1.08, C74 1.42, C77 1.42, Mg73 2.32"}, "loewdin_charges_e": {"Mg73": 1.8, "C74": -0.3, "C75": -0.3, "C76": -0.3, "C77": -0.3, "C78": -0.3, "mean of all atoms": 0.04}, "homo_lumo_gap_eV": {"r²SCAN+rVV10": 5.27, "HSE06-D3(BJ)": 5.42}}, {"state": "the path's start", "is": "a minimum", "energy_eV": -1.11, "lengths_Å": {"Mg73–Si50": 5.23, "C74–Si49": 2.1, "Mg73–C74": 2.42, "Mg73–C75": 2.3, "Mg73–C76": 2.33, "Mg73–C77": 2.41, "Mg73–C78": 2.44}, "bonded_neighbours_Å": {"Si49": "C74 2.10, Si48 2.37, Si41 2.37, Si52 2.42", "Si50": "Si53 2.34, Si42 2.38, Si41 2.39", "Mg73": "10 C at 2.28 to 2.44", "C74": "H79 1.10, C78 1.45, C75 1.46, Si49 2.10, Mg73 2.42", "C75": "H80 1.08, C76 1.39, C74 1.46, Mg73 2.30", "C76": "H81 1.08, C75 1.39, C77 1.44, Mg73 2.33", "C77": "H82 1.08, C78 1.39, C76 1.44, Mg73 2.41", "C78": "H83 1.08, C77 1.39, C74 1.45, Mg73 2.44"}, "loewdin_charges_e": {"Si49": 0.33, "Si50": -0.23, "Mg73": 1.79, "C74": -0.35, "C75": -0.24, "C76": -0.24, "C77": -0.22, "C78": -0.22, "mean of all atoms": 0.04}, "gap_eV": {"r²SCAN+rVV10": 0.56, "HSE06-D3(BJ)": 0.92}, "dipole_e_Å": 0.6}, {"state": "saddle 1", "is": "a saddle", "energy_eV": -1.08, "lengths_Å": {"Mg73–Si50": 5.26, "C74–Si49": 2.09, "Mg73–C74": 2.51, "Mg73–C75": 2.27, "Mg73–C76": 2.32, "Mg73–C77": 2.53, "Mg73–C78": 2.62}, "angles_deg": {"C74–Mg73–Si50": 43, "C75–Mg73–Si50": 61, "C76–Mg73–Si50": 95, "C77–Mg73–Si50": 97, "C78–Mg73–Si50": 70, "Mg73–C74–Si49": 156}, "imaginary_wavenumber_per_cm": 35, "bonded_neighbours_Å": {"Si49": "C74 2.09, Si48 2.37, Si41 2.37, Si52 2.43", "Si50": "Si53 2.33, Si42 2.38, Si41 2.39", "Mg73": "10 C at 2.27 to 2.62", "C74": "H79 1.10, C78 1.45, C75 1.47, Si49 2.09, Mg73 2.51", "C75": "H80 1.08, C76 1.39, C74 1.47, Mg73 2.27", "C76": "H81 1.08, C75 1.39, C77 1.44, Mg73 2.32", "C77": "H82 1.08, C78 1.38, C76 1.44, Mg73 2.53", "C78": "H83 1.08, C77 1.38, C74 1.45, Mg73 2.62"}, "loewdin_charges_e": {"Si49": 0.34, "Si50": -0.22, "Mg73": 1.77, "C74": -0.34, "C75": -0.26, "C76": -0.24, "C77": -0.21, "C78": -0.19, "mean of all atoms": 0.04}, "gap_eV": {"r²SCAN+rVV10": 0.55, "HSE06-D3(BJ)": 0.91}, "dipole_e_Å": 0.51}, {"state": "intermediate 1", "is": "a minimum", "energy_eV": -1.74, "lengths_Å": {"Mg73–Si50": 5.56, "C74–Si49": 1.99, "Mg73–C74": 3.43, "Mg73–C75": 2.4, "Mg73–C76": 2.66, "Mg73–C77": 3.66, "Mg73–C78": 4.01}, "bonded_neighbours_Å": {"Si49": "C74 1.99, Si48 2.37, Si41 2.38, Si52 2.43", "Si50": "Si53 2.33, Si42 2.37, Si41 2.39", "Mg73": "C85 2.31, C86 2.31, C87 2.32, C84 2.33, C88 2.34, C75 2.40, C76 2.66, Si54 2.64", "C74": "H79 1.09, C78 1.46, C75 1.47, Si49 1.99", "C75": "H80 1.09, C76 1.38, C74 1.47, Mg73 2.40", "C76": "H81 1.09, C75 1.38, C77 1.43, Mg73 2.66", "C77": "H82 1.08, C78 1.36, C76 1.43", "C78": "H83 1.08, C77 1.36, C74 1.46"}, "loewdin_charges_e": {"Si49": 0.34, "Si50": -0.19, "Mg73": 1.62, "C74": -0.3, "C75": -0.27, "C76": -0.18, "C77": -0.15, "C78": -0.11, "mean of all atoms": 0.04}, "gap_eV": {"r²SCAN+rVV10": 0.43, "HSE06-D3(BJ)": 0.76}, "dipole_e_Å": 0.17, "other_bonds_since_the_reactants": "Si54–Mg73 formed"}, {"state": "saddle 2", "is": "a saddle", "energy_eV": -1.05, "lengths_Å": {"Mg73–Si50": 3.64, "C74–Si49": 1.98, "Mg73–C74": 3.01, "Mg73–C75": 2.22, "Mg73–C76": 3.05, "Mg73–C77": 3.94, "Mg73–C78": 3.92}, "angles_deg": {"C74–Mg73–Si50": 68, "C75–Mg73–Si50": 88, "C76–Mg73–Si50": 111, "C77–Mg73–Si50": 103, "C78–Mg73–Si50": 84, "Mg73–C74–Si49": 121}, "imaginary_wavenumber_per_cm": 83, "bonded_neighbours_Å": {"Si49": "C74 1.98, Si48 2.37, Si41 2.38, Si52 2.42", "Si50": "Si53 2.36, Si42 2.38, Si41 2.39", "Mg73": "C75 2.22, C87 2.30, C88 2.30, C86 2.31, C84 2.31, C85 2.32", "C74": "H79 1.10, C78 1.45, C75 1.49, Si49 1.98", "C75": "H80 1.09, C76 1.39, C74 1.49, Mg73 2.22", "C76": "H81 1.08, C75 1.39, C77 1.42", "C77": "H82 1.08, C78 1.37, C76 1.42", "C78": "H83 1.08, C77 1.37, C74 1.45"}, "loewdin_charges_e": {"Si49": 0.34, "Si50": -0.3, "Mg73": 1.68, "C74": -0.31, "C75": -0.4, "C76": -0.07, "C77": -0.14, "C78": -0.07, "mean of all atoms": 0.04}, "gap_eV": {"r²SCAN+rVV10": 0.53, "HSE06-D3(BJ)": 0.87}, "dipole_e_Å": 0.32}, {"state": "intermediate 2", "is": "a minimum", "energy_eV": -1.47, "lengths_Å": {"Mg73–Si50": 2.67, "C74–Si49": 1.96, "Mg73–C74": 3.05, "Mg73–C75": 2.46, "Mg73–C76": 3.39, "Mg73–C77": 4.24, "Mg73–C78": 4.08}}, {"state": "saddle 3", "is": "a saddle", "energy_eV": -1.44, "lengths_Å": {"Mg73–Si50": 2.6, "C74–Si49": 1.95, "Mg73–C74": 3.3, "Mg73–C75": 2.96, "Mg73–C76": 4.0, "Mg73–C77": 4.78, "Mg73–C78": 4.45}, "angles_deg": {"C74–Mg73–Si50": 80, "C75–Mg73–Si50": 94, "C76–Mg73–Si50": 109, "C77–Mg73–Si50": 105, "C78–Mg73–Si50": 92, "Mg73–C74–Si49": 114}, "imaginary_wavenumber_per_cm": 50, "bonded_neighbours_Å": {"Si49": "C74 1.95, Si41 2.37, Si48 2.37, Si52 2.43", "Si50": "Si42 2.37, Si41 2.37, Si53 2.38, Mg73 2.60", "Mg73": "C85 2.28, C84 2.30, C86 2.30, C88 2.33, C87 2.33, Si50 2.60", "C74": "H79 1.10, C78 1.47, C75 1.48, Si49 1.95", "C75": "H80 1.09, C76 1.36, C74 1.48", "C76": "H81 1.08, C75 1.36, C77 1.44", "C77": "H82 1.08, C78 1.36, C76 1.44", "C78": "H83 1.08, C77 1.36, C74 1.47"}, "loewdin_charges_e": {"Si49": 0.35, "Si50": -0.43, "Mg73": 1.57, "C74": -0.32, "C75": -0.22, "C76": -0.12, "C77": -0.14, "C78": -0.13, "mean of all atoms": 0.04}, "gap_eV": {"r²SCAN+rVV10": 0.43, "HSE06-D3(BJ)": 0.74}, "dipole_e_Å": 0.16}, {"state": "the path's end", "is": "a minimum", "energy_eV": -1.5, "lengths_Å": {"Mg73–Si50": 2.55, "C74–Si49": 1.94, "Mg73–C74": 3.94, "Mg73–C75": 4.0, "Mg73–C76": 5.2, "Mg73–C77": 5.81, "Mg73–C78": 5.2}, "bonded_neighbours_Å": {"Si49": "C74 1.94, Si48 2.37, Si41 2.37, Si52 2.44", "Si50": "Si42 2.37, Si41 2.37, Si53 2.37, Mg73 2.55", "Mg73": "C86 2.28, C87 2.29, C85 2.29, C84 2.30, C88 2.30, Si50 2.55", "C74": "H79 1.10, C75 1.48, C78 1.48, Si49 1.94", "C75": "H80 1.08, C76 1.36, C74 1.48", "C76": "H81 1.08, C75 1.36, C77 1.44", "C77": "H82 1.08, C78 1.36, C76 1.44", "C78": "H83 1.08, C77 1.36, C74 1.48"}, "loewdin_charges_e": {"Si49": 0.36, "Si50": -0.44, "Mg73": 1.54, "C74": -0.31, "C75": -0.16, "C76": -0.15, "C77": -0.14, "C78": -0.14, "mean of all atoms": 0.04}, "gap_eV": {"r²SCAN+rVV10": 0.39, "HSE06-D3(BJ)": 0.71}, "dipole_e_Å": 0.18}]}, "structures": {"about": "Positions in Å of the reacting groups and the atoms that hold them, with the vacuum along +z. The slab is periodic in its plane, so two bonded atoms may be printed a cell apart. The minima and saddles are r²SCAN+rVV10's.", "the path's start": "Si41 4.21 6.73 13.70; Si42 6.75 9.37 13.75; Si48 1.42 3.95 13.78; Si49 3.36 4.82 14.81; Si50 5.85 7.68 15.16; Si52 5.04 3.13 15.27; Si53 7.44 6.12 14.46; Mg73 1.96 6.83 18.55; C74 2.98 5.67 16.69; C75 1.72 6.31 16.33; C76 0.68 5.66 16.99; C77 1.26 4.64 17.84; C78 2.64 4.66 17.69; H79 3.93 6.21 16.72; H80 1.62 7.12 15.62; H81 -0.37 5.85 16.85; H82 0.69 3.94 18.44; H83 3.35 4.01 18.17; C84 1.49 8.99 19.20; C85 1.27 8.13 20.31; C86 2.51 7.53 20.66; C87 3.49 8.02 19.76; C88 2.87 8.92 18.86; H89 0.75 9.59 18.69; H90 0.32 7.99 20.81; H91 2.67 6.85 21.48; H92 4.54 7.76 19.77; H93 3.36 9.45 18.06", "saddle 1": "Si41 4.21 6.72 13.69; Si42 6.75 9.37 13.75; Si48 1.43 3.94 13.76; Si49 3.35 4.82 14.82; Si50 5.84 7.69 15.15; Si52 5.03 3.14 15.29; Si53 7.44 6.13 14.47; Mg73 1.54 7.26 18.14; C74 2.87 5.77 16.62; C75 1.57 6.23 16.12; C76 0.57 5.59 16.85; C77 1.19 4.78 17.85; C78 2.56 4.89 17.74; H79 3.76 6.40 16.63; H80 1.44 6.89 15.28; H81 -0.49 5.64 16.63; H82 0.66 4.14 18.55; H83 3.30 4.40 18.35; C84 1.19 9.43 18.82; C85 0.98 8.57 19.93; C86 2.20 7.91 20.22; C87 3.18 8.37 19.30; C88 2.55 9.31 18.43; H89 0.46 10.07 18.36; H90 0.05 8.46 20.47; H91 2.37 7.21 21.03; H92 4.21 8.07 19.26; H93 3.03 9.84 17.62", "saddle 2": "Si41 4.20 6.69 13.68; Si42 6.75 9.38 13.75; Si48 1.42 3.96 13.80; Si49 3.35 4.81 14.87; Si50 5.78 7.72 15.15; Si52 5.04 3.11 15.23; Si53 7.40 6.13 14.52; Mg73 2.75 8.61 16.96; C74 3.07 5.63 16.65; C75 1.95 6.60 16.45; C76 0.91 6.20 17.29; C77 1.33 5.10 18.08; C78 2.61 4.76 17.72; H79 4.09 6.01 16.78; H80 1.75 7.08 15.50; H81 -0.08 6.63 17.27; H82 0.72 4.61 18.83; H83 3.22 3.99 18.17; C84 2.08 10.55 18.03; C85 2.06 9.50 18.98; C86 3.38 9.02 19.14; C87 4.23 9.76 18.29; C88 3.43 10.71 17.59; H89 1.24 11.14 17.69; H90 1.18 9.14 19.49; H91 3.69 8.23 19.81; H92 5.30 9.64 18.19; H93 3.81 11.47 16.92", "saddle 3": "Si41 4.16 6.69 13.68; Si42 6.78 9.41 13.71; Si48 1.43 3.97 13.83; Si49 3.32 4.87 14.94; Si50 5.84 7.69 15.03; Si52 5.01 3.14 15.19; Si53 7.49 6.05 14.52; Mg73 4.61 8.50 17.17; C74 3.16 5.56 16.74; C75 2.27 6.75 16.75; C76 1.18 6.46 17.53; C77 1.34 5.15 18.10; C78 2.51 4.61 17.67; H79 4.22 5.73 16.96; H80 2.35 7.61 16.10; H81 0.32 7.10 17.66; H82 0.62 4.67 18.75; H83 2.93 3.65 17.92; C84 3.17 10.00 18.13; C85 3.56 9.07 19.12; C86 4.96 9.22 19.33; C87 5.42 10.25 18.47; C88 4.32 10.74 17.73; H89 2.16 10.15 17.76; H90 2.92 8.37 19.62; H91 5.56 8.67 20.04; H92 6.44 10.62 18.40; H93 4.35 11.55 17.01", "the path's end": "Si41 4.13 6.69 13.73; Si42 6.79 9.42 13.67; Si48 1.43 3.97 13.83; Si49 3.29 4.86 14.99; Si50 5.88 7.68 14.99; Si52 5.01 3.15 15.20; Si53 7.53 6.04 14.51; Mg73 5.02 8.79 17.12; C74 2.94 5.47 16.80; C75 1.81 6.42 16.74; C76 0.73 5.86 17.33; C77 1.10 4.57 17.85; C78 2.40 4.33 17.58; H79 3.91 5.85 17.12; H80 1.86 7.39 16.26; H81 -0.26 6.30 17.39; H82 0.42 3.89 18.36; H83 2.98 3.44 17.82; C84 3.11 9.83 17.87; C85 3.54 8.91 18.86; C86 4.82 9.33 19.32; C87 5.18 10.51 18.62; C88 4.12 10.82 17.73; H89 2.17 9.80 17.34; H90 2.98 8.05 19.20; H91 5.40 8.84 20.10; H92 6.08 11.09 18.76; H93 4.10 11.68 17.07"}, "notes_on_the_results": {"doubts": ["The program warned of the lowest product in HSE06-D3(BJ) (dispersion reference change).", "The barrier counts from intermediate 1, in which a bond has already changed, and which lies 0.63 eV below the whole adsorbed gas."]}, "run_times": ["search for the step's paths with the learned potential PET-MAD and D3(BJ) (93 atoms): 13,211 s on 16 vCPUs (AMD EPYC).", "first guesses at the step's saddles with the learned potential PET-MAD and D3(BJ) (93 atoms): 334 s on 16 vCPUs (AMD EPYC).", "searches for saddles and their ends with a learned potential, and not DFT, 3 runs (93 atoms): 24 to 693 s each on one shared H100.", "turning groups about their bonds, with no energies: 5 s on 4 vCPUs (AMD EPYC).", "relaxations with a learned potential, and not DFT, 2 runs (93 atoms): 40 to 64 s each on one shared H100.", "checks of the proposed structures with the learned potential PET-MAD and D3(BJ), 2 runs (93 atoms): 17 to 140 s each on 8 vCPUs (Intel Xeon).", "r²SCAN+rVV10 relaxation in our DFT code, with the learned potential PET-MAD choosing the steps, 8 runs (72 to 93 atoms): 38 to 277 s each on 16 vCPUs (AMD EPYC, Intel Xeon).", "r²SCAN+rVV10 single point in our DFT code, with a search for lower electronic states, 15 runs (72 to 93 atoms): 53 to 241 s each on 16 vCPUs (AMD EPYC, Intel Xeon).", "r²SCAN+rVV10 relaxation of a molecule in our DFT code, with the learned potential PET-MAD choosing the steps (21 atoms): 48 s on 8 vCPUs (AMD EPYC).", "r²SCAN+rVV10 single point of a molecule in our DFT code, with a search for lower electronic states (21 atoms): 54 s on 8 vCPUs (AMD EPYC).", "r²SCAN+rVV10 search for saddles and their ends in our DFT code, with the learned potential PET-MAD choosing the steps (93 atoms): 1,762 s on 16 vCPUs (AMD EPYC).", "search for the lowest product with the learned potential PET-MAD and D3(BJ) (93 atoms): 408 s on 16 vCPUs (Intel Xeon).", "rev-vdW-DF2 single point in our DFT code, with a search for lower electronic states, 2 runs (72 to 93 atoms): 59 to 75 s each on 16 vCPUs (AMD EPYC).", "RPBE single point in our DFT code, with a search for lower electronic states, 2 runs (72 to 93 atoms): 63 to 119 s each on 16 vCPUs (Intel Xeon).", "HSE06-D3(BJ) single point in our DFT code, with a search for lower electronic states (93 atoms): 23 s on one H100.", "rev-vdW-DF2 single point of a molecule in our DFT code, with a search for lower electronic states (21 atoms): 42 s on 8 vCPUs (AMD EPYC).", "RPBE single point of a molecule in our DFT code, with a search for lower electronic states (21 atoms): 18 s on 8 vCPUs (AMD EPYC).", "HSE06-D3(BJ) single point of a molecule in our DFT code, with a search for lower electronic states (21 atoms): 9 s on one H200.", "HSE06-D3(BJ) single point in our DFT code, with a search for lower electronic states (72 atoms): 13 s on one H200.", "rev-vdW-DF2 single points on 6 structures in our DFT code, with a search for lower electronic states (93 atoms): 679 s on 16 vCPUs (AMD EPYC).", "RPBE single points on 6 structures in our DFT code, with a search for lower electronic states (93 atoms): 1,461 s on 16 vCPUs (Intel Xeon).", "HSE06-D3(BJ) single points on 6 structures in our DFT code, with a search for lower electronic states (93 atoms): 118 s on one H100.", "r²SCAN+rVV10 force constants by finite differences in our DFT code, 7 runs (72 to 93 atoms): 620 to 1,551 s each on 16 vCPUs (AMD EPYC, Intel Xeon, Intel Xeon 6975P-C, Intel Xeon Platinum 8488C).", "r²SCAN+rVV10 force constants by finite differences in our DFT code (21 atoms): 480 s on 8 vCPUs (Intel Xeon)."]}